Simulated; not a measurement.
{"formula": "FeCoNiGa", "space_group": "F-43m", "property": "magnetocrystalline anisotropy and orbital moments", "method": {"name": "r²SCAN with spin–orbit coupling, by second variation with a local stand-in for r²SCAN's exchange–correlation kernel in the spins' response", "program": "dft", "known_error": "We haven't tested its orbital moments against measurements."}, "notes": ["Orbital moments are means over a site's atoms, within atomic spheres, in second variation, and positive where parallel to the atom's spin.", "The finest k-mesh has 729 points, with 39 empty bands and a smearing of 0.1 eV.", "The remaining notes are on the crystal's structure and ground state.", "r²SCAN puts the magnetic metals Cr, Fe and Co too low in energy beside many of their compounds, so one that has been made can seem unstable, most of all where that element is among its competing phases.", "r²SCAN can give a metal moments that are too large, or that the real one lacks, and can choose the wrong order."], "structure": {"cell": {"a": 5.727}, "sites": [["Fe", "4a", 0, 0, 0], ["Co", "4c", 0.25, 0.25, 0.25], ["Ni", "4d", 0.75, 0.75, 0.75], ["Ga", "4b", 0.5, 0.5, 0.5]], "relaxed_in": "r²SCAN", "starting_structure": "a calculated one from the Open Quantum Materials Database"}, "values": {"anisotropy_constant_MJ_per_m3": null, "spin_magnetisation_T": 1.34, "orbital_moments_μB": {"spins along a": {"Fe": 0.041, "Co": 0.049, "Ni": 0.035}}}, "ground_state": {"method": "r²SCAN", "program": "dft", "energy_above_hull_meV_per_atom": 54, "magnetic_order": "ferromagnetic"}, "notes_on_the_results": {"notes": ["Spin–orbit coupling is added to the collinear state by second variation. In r²SCAN the spin moments within atomic spheres are Fe 3.13, Co 1.75, Ni 0.69 μB.", "The crystal and its order are cubic, so to second order in the coupling no direction is favoured. The fourth-order constant that is left isn't calculated. In a metal it is usually some hundredths of a MJ/m³, but can be much more where an atom has a large orbital moment."]}, "run_times": {"this_property": ["r²SCAN single point with force-theorem magnetic anisotropy (4 atoms, 9×9×9 k-mesh, spin-polarised): 49 s on 4 vCPUs (Intel Xeon)."]}}